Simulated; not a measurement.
{"formula": "TaVCo", "space_group": "Amm2", "property": "altermagnetism and spin splitting", "method": {"name": "r²SCAN", "program": "dft", "known_error": "Its classing of a given order agreed with a second analysis for all 137 antiferromagnets in our tests, so it is as sure as the calculated order and structure."}, "notes": ["The values leave out spin–orbit coupling.", "The remaining notes are on the crystal's structure and ground state.", "r²SCAN puts the magnetic metals Cr, Fe and Co too low in energy beside many of their compounds, so one that has been made can seem unstable, most of all where that element is among its competing phases.", "r²SCAN can give a metal moments that are too large, or that the real one lacks, and can choose the wrong order."], "structure": {"cell": {"a": 7.859, "b": 4.91, "c": 8.517}, "sites": [["Ta", "4c", 0.1923, 0, 0], ["Ta", "4c", 0.3189, 0, 0.33], ["V", "4c", 0.2658, 0, 0.6641], ["V", "4d", 0, 0.2444, 0.2579], ["Co", "2a", 0, 0, 0.5032], ["Co", "2b", 0.5, 0, 0.8419], ["Co", "4e", 0.5, 0.2409, 0.0823]], "relaxed_in": "r²SCAN", "starting_structure": "a calculated one from the Open Quantum Materials Database"}, "values": {"is_altermagnet": false, "largest_spin_moment_within_a_sphere_μB": 1.21}, "ground_state": {"method": "r²SCAN", "program": "dft", "energy_above_hull_meV_per_atom": 17, "magnetic_order": "antiferromagnetic"}, "notes_on_the_results": {"notes": ["In the calculated order, spins are parallel out to 4.83 Å, and opposed in all of the Co1–Co2 pairs at 4.87 Å and in 2/3 of the Co1–Co1 pairs at 4.91 Å. That leaves out the Co atoms with smaller moments. An element's sites are numbered as they come in the structure. The real crystal's pattern can be another.", "It isn't an altermagnet, since a translation takes one spin's atoms to the other's, which makes the two spins' bands the same at every k-point. None of the orders that were searched is one."]}}